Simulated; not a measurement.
{"formula": "AgInSeS", "space_group": "Cc", "property": "self-trapping of a carrier as a small polaron", "of": {"carrier": "hole"}, "method": {"name": "r²SCAN+rVV10 supercell at one k-point, searched from several distortions in PBEsol, with the carrier's self-interaction avoided by taking its energy from an orbital of the distorted, neutral cell and its forces from a run with a twentieth of it", "program": "VASP 6.6.1, with our DFT code for the permittivities", "known_error": "In 34 cases in oxides and halides, of which only three were free holes, it agreed with measurement on whether a carrier traps itself."}, "notes": ["A starting distortion around a single atom was calculated for Ag, Se and S, and for no other element.", "The remaining notes are on the crystal's structure and ground state.", "r²SCAN+rVV10 puts Cu's and Ag's filled d levels too high, so such a compound's gap is typically 0.6 to 1.1 eV too narrow, and can close."], "structure": {"cell": {"a": 8.453, "b": 8.481, "c": 7.111, "beta": 126.01}, "sites": [["Ag", "4a", 0, 0.1519, 0], ["In", "4a", 0.0113, 0.3753, 0.504], ["Se", "4a", 0.1328, 0.1187, 0.746], ["S", "4a", 0.1329, 0.3884, 0.2602]], "relaxed_in": "r²SCAN+rVV10", "starting_structure": "a calculated one from the Open Quantum Materials Database"}, "values": {"trapping_energy_eV": 0.0}, "ground_state": {"method": "r²SCAN+rVV10", "program": "our DFT code", "energy_above_hull_meV_per_atom": 5, "magnetic_order": "none"}, "notes_on_the_results": {"notes": ["The supercell has 48 atoms, and its images lie 11.1 Å apart. In that cell, at one mean-value k-point, away from Γ, VASP relaxed seven starting distortions with PBEsol, in which none bound the hole, and then the likeliest of them with r²SCAN+rVV10. In r²SCAN+rVV10, at that k-point, the undistorted cell's highest filled orbital is 43% on Ag, 29% on Se and 23% on S, counting only what lies within spheres about the atoms.", "No self-trapped hole was found. From the likeliest starting structure it spread too far to count as localised in both functionals, even when the forces that it exerts on the atoms were artificially increased. So the trapping energy is given as 0. A large polaron, wider than the cell, isn't ruled out."]}, "run_times": {"this_property": ["Our DFT code, r²SCAN single point, 2 runs (8 atoms): 11 s (48 k-points) and 23 s (200 k-points) on 4 vCPUs (AMD EPYC).", "Our DFT code, r²SCAN single point with band energies (8 atoms, 120 k-points, bands at 172 k-points): 20 s on 16 vCPUs (AMD EPYC).", "Our DFT code, r²SCAN single point with band energies (8 atoms, 120 k-points, bands at 5 k-points): 19 s on 4 vCPUs (AMD EPYC).", "Our DFT code, r²SCAN DFPT Γ-point phonons, permittivity and Born charges with their ground state (8 atoms, 200 k-points, further k-points of its own for the field's response): 2.6 min on 16 vCPUs (AMD EPYC)."]}}